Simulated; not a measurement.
{"formula": "CsZnNpSe3", "space_group": "Cmcm", "property": "magnetic ordering temperature, exchange couplings and magnons", "method": {"name": "r²SCAN+rVV10 fit to collinear orders' energies, with a classical Monte Carlo", "program": "The DFT code and UppASD 6.0.2", "known_error": "Our tests had too few crystals with such spins to give its error."}, "notes": ["These values belong to the calculated collinear order, which may well not be the real one, and another order would have others.", "The couplings are from the energies of collinear orders, with the relaxed crystal held. 12 runs were made, in cells of up to 24 atoms. The k-meshes have 32 to 81 points.", "The Curie–Weiss temperature is much rougher than an ordering temperature, and can have the wrong sign where couplings compete.", "With the same couplings, quantum spins S would have mean-field and Curie–Weiss temperatures (S + 1)/S times as large as these classical ones.", "The remaining notes are on the crystal's structure and ground state.", "A partly filled 5f shell has several states in r²SCAN, and a calculation can end in one that is up to 0.1 eV per atom above the lowest, with another gap and another ranking of the magnetic orders.", "The ground state's moments on neptunium are the spins alone, without the orbital moments that spin–orbit coupling brings. The real moments on neptunium, and their order, may be quite different, or they may vanish.", "r²SCAN puts the filled 5f levels of neptunium too high and the empty ones too low, so the real gap may be much wider than r²SCAN's.", "With spin–orbit coupling a gap in r²SCAN+rVV10 is usually too narrow, so it needn't be nearer the real one than the gap without.", "r²SCAN+rVV10 can choose the wrong magnetic order, or give one to a crystal that really has none."], "caution": "Some of these results are doubtful; see the notes after them.", "values": {"curie_temperature_K": null}, "structure": {"cell": {"a": 4.226, "b": 15.729, "c": 11.192}, "sites": [["Cs", "4c", 0, 0.2598, 0.25], ["Zn", "4c", 0, 0.5414, 0.25], ["Np", "4a", 0, 0, 0], ["Se", "4c", 0, 0.9458, 0.25], ["Se", "8f", 0, 0.3785, 0.5646]], "relaxed_in": "r²SCAN+rVV10", "starting_structure": "a calculated one from the Alexandria database"}, "ground_state": {"method": "r²SCAN+rVV10", "program": "dft", "energy_above_hull_meV_per_atom": 0, "magnetic_order": "ferromagnetic", "kind_of_order_is_decided_in_this_method": false}, "notes_on_the_results": {"notes": ["Because of the f moments of Np, none of the figures below is given as a value.", "They are fitted to E = −Σ J e·e over pairs of unit vectors, so a positive J favours parallel spins. There are 4 couplings, out to 8.1 Å, which take in those of longer bonds. Of the couplings, 1 is too small to tell from none, and taken as none. The model lacks a coupling between spins two steps apart along a row of neighbours, at 8.5 Å, which no order in a merely doubled cell can show. The fit misses the energies by 0.17 meV per spin, where those energies span 4.6 meV per spin. So large a misfit could hide weak couplings that matter, so the results are rough. The spins are Np 4.0 μB, by the orders' net moments. Spin–orbit coupling is left out, and the functional describes the f moments of Np badly, so what follows may be far from the truth.", "The chief couplings in meV, each with the first atom's number of such neighbours: Np–Np +0.83 (2 at 4.23 Å), +1.44 (2 at 5.60 Å), −0.16 (4 at 7.01 Å).", "All of one atom's couplings add up to: Np +3.93 meV.", "In the model this order is stable against every small turn, so no spiral, canting or other order lies lower. But the coupling that the model lacks, two steps along a row, can turn such an order into a spiral, and usually lowers the ordering temperature. So a spiral isn't ruled out for the crystal.", "In a classical Monte Carlo (UppASD) it orders at 5.3 K, against 15 K in mean field. In one direction its order has next to no stiffness, since its layers or chains are hardly coupled or since couplings cancel, and a lone layer or chain of such spins never quite orders. So the Monte Carlo's figure is only an estimate: the temperature at which the order spreads across the finite sample that was simulated, or across one of its layers. Whether and where the real crystal orders would depend on its anisotropy and on quantum fluctuations, which are left out. The Curie–Weiss temperature is +15 K for these classical spins.", "Magnons, by UppASD's linear spin-wave theory without anisotropy: their band is 4.6 meV wide, and some spins twist almost freely, at least in one direction, so no stiffness is given for the long waves.", "The remaining notes are on the crystal's structure and ground state.", "The magnetic order is undecided, since the lowest states are too close to rank with confidence."]}, "run_times": {"this_property": ["r²SCAN+rVV10 single point, 12 runs (spin-polarised): from 61 s (12 atoms, 81 k-points) to 9.3 min (24 atoms, 36 k-points) on 16 vCPUs, summing to 36 min.", "UppASD, classical Heisenberg Monte Carlo temperature scan with the model's ground state and spin waves (2 spins and 8 couplings per cell, supercells of some thousands of spins): 29 s on 16 vCPUs (AMD EPYC).", "Together these used 9.8 vCPU-hours."]}}